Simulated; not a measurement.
{"material": "amorphous Lu₀.₆Ga₀.₄O₁.₅ on 4H-SiC", "family": "amorphous insulators on GaN and silicon carbide", "design": {"channel": "4H-SiC", "host": "Lu", "guest": "Ga", "share": 0.4, "nitrogen": 0}, "what": "one periodic stack of amorphous Lu₀.₆Ga₀.₄O₁.₅ and 4H-SiC(0001), with two interfaces", "formula": "Ga16Lu24C120H24O72Si120", "method": "Quenched from the melt with the learned potential PET-MAD, and partly relaxed in r²SCAN with the channel's inner planes held. The barriers use this stack's line-up, HSE06 edges for the channel, and dielectric-dependent PBE0 edges for the vibrating glass. The channel is two mirrored halves, whose backs are capped with hydrogen and face each other across a gap.", "check_against_measurements": {"summary": "Barriers for holes were compared with 18 photoemission values from three groups, mostly of simple oxides on GaN. A change of insulator within one group's values was 0.63 eV off, against 1.03 eV for predicting no change, but among the metal oxides alone it was hardly better than predicting no change. Barriers for electrons failed the same check (1.6 eV off, no better than no change), and oxynitrides, the interface's own dipole and the other properties are unchecked.", "properties": {"barrier for holes": {"bar": "missed, with an error in a change of 0.63 eV, where 0.5 was allowed and predicting no change gives 1.03", "least_change_taken_as_resolved": "0.65 eV"}}, "failed": {"barrier for electrons": "an error in a change of 1.63 eV, against a bar of 0.50 and 1.60 for predicting no change"}}, "known_limit": "Against 12 measured cases on GaN and SiC, ten of this method's conduction edges were within about 0.8 eV, as often high as low. MgO's was about 3 eV too low, and that of an oxide of Al and Ti 1.5 eV too high. So a change in the barrier for electrons between insulators was no better than predicting none.", "caveats": ["By our own rule, a cell is partly crystallised if its cations' strongest Bragg peak is over half a perfect crystal's. Glassy ones have 0.15 to 0.4 of it, and some lie between.", "The hybrid's gaps of these glasses can miss those of real films by about 2 eV either way. Silica's is 9.9 eV against a measured 8.9 (Afanas'ev and Stesmans, 2000), and MgO's barriers on GaN are 2.3 eV for holes and 0.1 for electrons, against a measured 1.2 and 2.8 (Supardan and colleagues, 2019)."], "quench_ps": 13.8, "partly_crystallised": false, "strongest_bragg_peak_of_the_cations": 0.311, "barriers_ev": {"electrons": 0.302, "holes": 1.909}, "r2scan_gap_at_one_k_point_ev": 2.787, "largest_force_left_ev_angstrom": 0.077, "structure_from_learned_potential": {"lattice_angstrom": [[9.228, 5.328, 0.0], [-9.228, 5.328, 0.0], [0.0, 0.0, 44.217]], "sites_fractional": [["Si", 0.9999, 0.5036, 0.6175], ["Si", 0.1641, 0.8318, 0.6206], ["Si", 0.0026, 0.0019, 0.6197], ["Si", 0.1605, 0.3344, 0.6185], ["Si", 0.3335, 0.665, 0.6189], ["Si", 0.3339, 0.1733, 0.6205], ["Si", 0.4979, 0.4998, 0.6192], ["Si", 0.6689, 0.8335, 0.6208], ["Si", 0.5005, 0.0003, 0.6212], ["Si", 0.6683, 0.3326, 0.6199], ["Si", 0.8312, 0.6651, 0.6203], ["Si", 0.8324, 0.1644, 0.6205], ["C", 0.1685, 0.6695, 0.605], ["C", 0.3326, 0.0016, 0.6077], ["C", 0.1664, 0.1684, 0.6054], ["C", 0.332, 0.4987, 0.6048], ["C", 0.5022, 0.8347, 0.6068], ["C", 0.5018, 0.335, 0.6057], ["C", 0.6655, 0.6671, 0.6059], ["C", 0.8342, 0.9995, 0.6063], ["C", 0.6659, 0.1645, 0.606], ["C", 0.8319, 0.5007, 0.6051], ["C", 0.9993, 0.8329, 0.6062], ["C", 0.9944, 0.333, 0.6048], ["Si", 0.1671, 0.6676, 0.5625], ["Si", 0.3332, 0.0003, 0.5636], ["Si", 0.1668, 0.1668, 0.5628], ["Si", 0.3332, 0.4997, 0.5625], ["Si", 0.5008, 0.834, 0.5633], ["Si", 0.5003, 0.3336, 0.5629], ["Si", 0.6664, 0.6668, 0.563], ["Si", 0.8333, 0.9998, 0.5631], ["Si", 0.6665, 0.1661, 0.5631], ["Si", 0.8326, 0.5, 0.5626], ["Si", 0.9999, 0.8331, 0.5631], ["Si", 0.9984, 0.3328, 0.5625], ["C", 0.1667, 0.5, 0.5487], ["C", 0.3333, 0.8333, 0.5487], ["C", 0.1667, 1.0, 0.5487], ["C", 0.3333, 0.3333, 0.5487], ["C", 0.5, 0.6667, 0.5487], ["C", 0.5, 0.1667, 0.5487], ["C", 0.6667, 0.5, 0.5487], ["C", 0.8333, 0.8333, 0.5487], ["C", 0.6667, 1.0, 0.5487], ["C", 0.8333, 0.3333, 0.5487], ["C", 0.0, 0.6667, 0.5487], ["C", 0.0, 0.1667, 0.5487], ["Si", 0.1667, 0.5, 0.5059], ["Si", 0.3333, 0.8333, 0.5059], ["Si", 0.1667, 1.0, 0.5059], ["Si", 0.3333, 0.3333, 0.5059], ["Si", 0.5, 0.6667, 0.5059], ["Si", 0.5, 0.1667, 0.5059], ["Si", 0.6667, 0.5, 0.5059], ["Si", 0.8333, 0.8333, 0.5059], ["Si", 0.6667, 1.0, 0.5059], ["Si", 0.8333, 0.3333, 0.5059], ["Si", 0.0, 0.6667, 0.5059], ["Si", 0.0, 0.1667, 0.5059], ["C", 0.1667, 0.6667, 0.4916], ["C", 0.3333, 0.0, 0.4916], ["C", 0.1667, 0.1667, 0.4916], ["C", 0.3333, 0.5, 0.4916], ["C", 0.5, 0.8333, 0.4916], ["C", 0.5, 0.3333, 0.4916], ["C", 0.6667, 0.6667, 0.4916], ["C", 0.8333, 0.0, 0.4916], ["C", 0.6667, 0.1667, 0.4916], ["C", 0.8333, 0.5, 0.4916], ["C", 0.0, 0.8333, 0.4916], ["C", 0.0, 0.3333, 0.4916], ["Si", 0.1667, 0.6667, 0.4489], ["Si", 0.3333, 0.0, 0.4489], ["Si", 0.1667, 0.1667, 0.4489], ["Si", 0.3333, 0.5, 0.4489], ["Si", 0.5, 0.8333, 0.4489], ["Si", 0.5, 0.3333, 0.4489], ["Si", 0.6667, 0.6667, 0.4489], ["Si", 0.8333, 0.0, 0.4489], ["Si", 0.6667, 0.1667, 0.4489], ["Si", 0.8333, 0.5, 0.4489], ["Si", 0.0, 0.8333, 0.4489], ["Si", 0.0, 0.3333, 0.4489], ["C", 1.0, 0.5, 0.4348], ["C", 0.1667, 0.8333, 0.4348], ["C", 0.0, 0.0, 0.4348], ["C", 0.1667, 0.3333, 0.4348], ["C", 0.3333, 0.6667, 0.4348], ["C", 0.3333, 0.1667, 0.4348], ["C", 0.5, 0.5, 0.4348], ["C", 0.6667, 0.8333, 0.4348], ["C", 0.5, 1.0, 0.4348], ["C", 0.6667, 0.3333, 0.4348], ["C", 0.8333, 0.6667, 0.4348], ["C", 0.8333, 0.1667, 0.4348], ["Si", 1.0, 0.5, 0.392], ["Si", 0.1667, 0.8333, 0.392], ["Si", 0.0, 0.0, 0.392], ["Si", 0.1667, 0.3333, 0.392], ["Si", 0.3333, 0.6667, 0.392], ["Si", 0.3333, 0.1667, 0.392], ["Si", 0.5, 0.5, 0.392], ["Si", 0.6667, 0.8333, 0.392], ["Si", 0.5, 1.0, 0.392], ["Si", 0.6667, 0.3333, 0.392], ["Si", 0.8333, 0.6667, 0.392], ["Si", 0.8333, 0.1667, 0.392], ["C", 0.1667, 0.6667, 0.3777], ["C", 0.3333, 0.0, 0.3777], ["C", 0.1667, 0.1667, 0.3777], ["C", 0.3333, 0.5, 0.3777], ["C", 0.5, 0.8333, 0.3777], ["C", 0.5, 0.3333, 0.3777], ["C", 0.6667, 0.6667, 0.3777], ["C", 0.8333, 0.0, 0.3777], ["C", 0.6667, 0.1667, 0.3777], ["C", 0.8333, 0.5, 0.3777], ["C", 0.0, 0.8333, 0.3777], ["C", 0.0, 0.3333, 0.3777], ["H", 0.1667, 0.6667, 0.3535], ["H", 0.3333, 0.0, 0.3535], ["H", 0.1667, 0.1667, 0.3535], ["H", 0.3333, 0.5, 0.3535], ["H", 0.5, 0.8333, 0.3535], ["H", 0.5, 0.3333, 0.3535], ["H", 0.6667, 0.6667, 0.3535], ["H", 0.8333, 0.0, 0.3535], ["H", 0.6667, 0.1667, 0.3535], ["H", 0.8333, 0.5, 0.3535], ["H", 0.0, 0.8333, 0.3535], ["H", 0.0, 0.3333, 0.3535], ["Si", 0.0059, 0.5045, 0.0013], ["Si", 0.1621, 0.832, 0.0003], ["Si", 0.0011, 0.0023, 0.9987], ["Si", 0.1715, 0.3364, 0.0005], ["Si", 0.3319, 0.6712, 0.0039], ["Si", 0.3324, 0.1651, 0.9986], ["Si", 0.5, 0.5082, 0.0017], ["Si", 0.6683, 0.8414, 0.0005], ["Si", 0.4998, 0.0041, 0.9997], ["Si", 0.6657, 0.3395, 0.9983], ["Si", 0.8325, 0.6692, 0.9998], ["Si", 0.8328, 0.1723, 0.999], ["C", 0.1664, 0.6706, 0.0161], ["C", 0.3325, 0.0005, 0.0134], ["C", 0.1681, 0.1667, 0.0138], ["C", 0.3338, 0.5041, 0.0158], ["C", 0.5025, 0.8397, 0.0148], ["C", 0.4982, 0.3367, 0.0128], ["C", 0.6674, 0.6734, 0.0143], ["C", 0.8348, 0.0058, 0.0129], ["C", 0.6662, 0.1717, 0.0131], ["C", 0.8338, 0.5017, 0.0136], ["C", 0.9984, 0.8359, 0.0143], ["C", 0.0009, 0.3338, 0.0139], ["Si", 0.1661, 0.6674, 0.0579], ["Si", 0.3331, 0.0001, 0.0567], ["Si", 0.167, 0.1661, 0.0566], ["Si", 0.3332, 0.5002, 0.0578], ["Si", 0.5009, 0.8349, 0.0575], ["Si", 0.4995, 0.3336, 0.0565], ["Si", 0.667, 0.6683, 0.0572], ["Si", 0.8338, 0.0011, 0.0566], ["Si", 0.6668, 0.1679, 0.0565], ["Si", 0.8332, 0.5, 0.0566], ["Si", 0.9998, 0.8339, 0.0568], ["Si", 0.9997, 0.3328, 0.0568], ["C", 0.1667, 0.5, 0.0711], ["C", 0.3333, 0.8333, 0.0711], ["C", 0.1667, 1.0, 0.0711], ["C", 0.3333, 0.3333, 0.0711], ["C", 0.5, 0.6667, 0.0711], ["C", 0.5, 0.1667, 0.0711], ["C", 0.6667, 0.5, 0.0711], ["C", 0.8333, 0.8333, 0.0711], ["C", 0.6667, 1.0, 0.0711], ["C", 0.8333, 0.3333, 0.0711], ["C", 0.0, 0.6667, 0.0711], ["C", 0.0, 0.1667, 0.0711], ["Si", 0.1667, 0.5, 0.1139], ["Si", 0.3333, 0.8333, 0.1139], ["Si", 0.1667, 1.0, 0.1139], ["Si", 0.3333, 0.3333, 0.1139], ["Si", 0.5, 0.6667, 0.1139], ["Si", 0.5, 0.1667, 0.1139], ["Si", 0.6667, 0.5, 0.1139], ["Si", 0.8333, 0.8333, 0.1139], ["Si", 0.6667, 1.0, 0.1139], ["Si", 0.8333, 0.3333, 0.1139], ["Si", 0.0, 0.6667, 0.1139], ["Si", 0.0, 0.1667, 0.1139], ["C", 0.1667, 0.6667, 0.1282], ["C", 0.3333, 0.0, 0.1282], ["C", 0.1667, 0.1667, 0.1282], ["C", 0.3333, 0.5, 0.1282], ["C", 0.5, 0.8333, 0.1282], ["C", 0.5, 0.3333, 0.1282], ["C", 0.6667, 0.6667, 0.1282], ["C", 0.8333, 0.0, 0.1282], ["C", 0.6667, 0.1667, 0.1282], ["C", 0.8333, 0.5, 0.1282], ["C", 0.0, 0.8333, 0.1282], ["C", 0.0, 0.3333, 0.1282], ["Si", 0.1667, 0.6667, 0.1708], ["Si", 0.3333, 0.0, 0.1708], ["Si", 0.1667, 0.1667, 0.1708], ["Si", 0.3333, 0.5, 0.1708], ["Si", 0.5, 0.8333, 0.1708], ["Si", 0.5, 0.3333, 0.1708], ["Si", 0.6667, 0.6667, 0.1708], ["Si", 0.8333, 0.0, 0.1708], ["Si", 0.6667, 0.1667, 0.1708], ["Si", 0.8333, 0.5, 0.1708], ["Si", 0.0, 0.8333, 0.1708], ["Si", 0.0, 0.3333, 0.1708], ["C", 1.0, 0.5, 0.1849], ["C", 0.1667, 0.8333, 0.1849], ["C", 0.0, 0.0, 0.1849], ["C", 0.1667, 0.3333, 0.1849], ["C", 0.3333, 0.6667, 0.1849], ["C", 0.3333, 0.1667, 0.1849], ["C", 0.5, 0.5, 0.1849], ["C", 0.6667, 0.8333, 0.1849], ["C", 0.5, 1.0, 0.1849], ["C", 0.6667, 0.3333, 0.1849], ["C", 0.8333, 0.6667, 0.1849], ["C", 0.8333, 0.1667, 0.1849], ["Si", 1.0, 0.5, 0.2278], ["Si", 0.1667, 0.8333, 0.2278], ["Si", 0.0, 0.0, 0.2278], ["Si", 0.1667, 0.3333, 0.2278], ["Si", 0.3333, 0.6667, 0.2278], ["Si", 0.3333, 0.1667, 0.2278], ["Si", 0.5, 0.5, 0.2278], ["Si", 0.6667, 0.8333, 0.2278], ["Si", 0.5, 1.0, 0.2278], ["Si", 0.6667, 0.3333, 0.2278], ["Si", 0.8333, 0.6667, 0.2278], ["Si", 0.8333, 0.1667, 0.2278], ["C", 0.1667, 0.6667, 0.242], ["C", 0.3333, 0.0, 0.242], ["C", 0.1667, 0.1667, 0.242], ["C", 0.3333, 0.5, 0.242], ["C", 0.5, 0.8333, 0.242], ["C", 0.5, 0.3333, 0.242], ["C", 0.6667, 0.6667, 0.242], ["C", 0.8333, 0.0, 0.242], ["C", 0.6667, 0.1667, 0.242], ["C", 0.8333, 0.5, 0.242], ["C", 0.0, 0.8333, 0.242], ["C", 0.0, 0.3333, 0.242], ["H", 0.1667, 0.6667, 0.2662], ["H", 0.3333, 0.0, 0.2662], ["H", 0.1667, 0.1667, 0.2662], ["H", 0.3333, 0.5, 0.2662], ["H", 0.5, 0.8333, 0.2662], ["H", 0.5, 0.3333, 0.2662], ["H", 0.6667, 0.6667, 0.2662], ["H", 0.8333, 0.0, 0.2662], ["H", 0.6667, 0.1667, 0.2662], ["H", 0.8333, 0.5, 0.2662], ["H", 0.0, 0.8333, 0.2662], ["H", 0.0, 0.3333, 0.2662], ["Ga", 0.1731, 0.641, 0.6769], ["O", 0.8201, 0.6607, 0.6572], ["O", 0.3127, 0.7784, 0.7041], ["O", 0.1505, 0.8166, 0.6588], ["O", 0.0542, 0.0158, 0.9011], ["Ga", 0.5872, 0.9081, 0.7564], ["Lu", 0.1914, 0.6811, 0.9317], ["O", 0.1525, 0.8208, 0.9635], ["O", 0.0661, 0.3983, 0.8498], ["O", 0.8915, 0.5505, 0.8277], ["O", 0.4495, 0.9519, 0.8477], ["O", 0.1484, 0.4924, 0.7793], ["Lu", 0.691, 0.4459, 0.803], ["O", 0.2277, 0.6796, 0.8787], ["O", 0.2521, 0.0834, 0.8489], ["Lu", 0.9647, 0.8103, 0.9316], ["Lu", 0.5212, 0.6394, 0.8107], ["O", 0.2454, 0.9065, 0.9114], ["O", 0.5476, 0.2628, 0.8333], ["O", 0.392, 0.8063, 0.766], ["O", 0.2788, 0.3136, 0.903], ["O", 0.4242, 0.3049, 0.721], ["Lu", 0.077, 0.2004, 0.9296], ["Lu", 0.3346, 0.0042, 0.8144], ["O", 0.7803, 0.145, 0.8499], ["Lu", 0.8714, 0.6634, 0.7327], ["O", 0.1082, 0.1828, 0.7144], ["O", 0.6764, 0.3248, 0.6566], ["O", 0.4009, 0.6634, 0.9123], ["O", 0.3291, 0.6604, 0.6555], ["O", 0.6381, 0.8851, 0.7165], ["Ga", 0.3983, 0.0473, 0.9333], ["Lu", 0.2616, 0.4895, 0.8799], ["Lu", 0.8639, 0.0175, 0.694], ["O", 0.9589, 0.1815, 0.787], ["Ga", 0.1644, 0.9542, 0.8791], ["O", 0.249, 0.0335, 0.7082], ["Lu", 0.4089, 0.3017, 0.8627], ["O", 0.7677, 0.7906, 0.9011], ["O", 0.8335, 0.1555, 0.658], ["Ga", 0.6386, 0.6586, 0.8742], ["O", 0.8847, 0.9528, 0.84], ["Ga", 0.7201, 0.2327, 0.7463], ["O", 0.1921, 0.3397, 0.9646], ["O", 0.2314, 0.2946, 0.769], ["Ga", 0.49, 0.6798, 0.9471], ["O", 0.8232, 0.6682, 0.9636], ["O", 0.515, 0.0502, 0.7209], ["Ga", 0.662, 0.656, 0.6754], ["Ga", 0.5042, 0.9061, 0.6929], ["Ga", 0.4323, 0.8188, 0.877], ["O", 0.5067, 0.008, 0.9617], ["Ga", 0.878, 0.9632, 0.8808], ["O", 0.007, 0.7837, 0.8677], ["Lu", 0.9244, 0.7824, 0.8229], ["O", 0.8554, 0.6737, 0.7789], ["O", 0.7127, 0.3478, 0.7152], ["O", 0.0288, 0.5111, 0.9649], ["O", 0.3398, 0.1952, 0.6574], ["O", 0.825, 0.1749, 0.9606], ["Ga", 0.502, 0.4877, 0.7386], ["O", 0.3361, 0.679, 0.9671], ["Lu", 0.0239, 0.6002, 0.7874], ["Lu", 0.8549, 0.4041, 0.9344], ["Lu", 0.2589, 0.6176, 0.7394], ["O", 0.677, 0.8296, 0.6591], ["Lu", 0.5038, 0.201, 0.6902], ["O", 0.3625, 0.5161, 0.7206], ["Lu", 0.8673, 0.3431, 0.6848], ["O", 0.5033, 0.5286, 0.964], ["O", 0.3426, 0.1581, 0.9608], ["O", 0.3442, 0.4331, 0.838], ["Lu", 0.2912, 0.3496, 0.6853], ["O", 0.9371, 0.8607, 0.7094], ["O", 0.6533, 0.8337, 0.7871], ["O", 0.8458, 0.1869, 0.7215], ["O", 0.1451, 0.3385, 0.6545], ["O", 0.0547, 0.3845, 0.9094], ["O", 0.5515, 0.9752, 0.9055], ["O", 0.497, 0.5049, 0.657], ["Lu", 0.4696, 0.3598, 0.9322], ["O", 0.0093, 0.0047, 0.6571], ["Lu", 0.6042, 0.1556, 0.8687], ["O", 0.0046, 0.5193, 0.6546], ["Ga", 0.0949, 0.9297, 0.6831], ["O", 0.504, 0.007, 0.6589], ["O", 0.0827, 0.4804, 0.7081], ["Lu", 0.9973, 0.5766, 0.8689], ["O", 0.1375, 0.8119, 0.809], ["O", 0.4745, 0.1948, 0.9038], ["O", 0.8037, 0.354, 0.8872], ["O", 0.5604, 0.484, 0.8923], ["O", 0.8532, 0.0958, 0.9053], ["Ga", 0.9188, 0.2716, 0.8767], ["Lu", 0.2917, 0.9152, 0.7412], ["O", 0.5429, 0.5001, 0.7786], ["Lu", 0.7782, 0.0404, 0.81], ["O", 0.0903, 0.7032, 0.7431], ["Ga", 0.6886, 0.016, 0.9359], ["O", 0.5131, 0.7193, 0.8574], ["O", 0.9748, 0.6182, 0.9162], ["O", 0.6612, 0.6074, 0.715], ["O", 0.6848, 0.625, 0.8347], ["O", 0.6513, 0.0872, 0.7753], ["O", 0.6601, 0.3464, 0.9608], ["Ga", 0.2531, 0.173, 0.7427], ["O", 0.9996, 0.0024, 0.9617], ["Lu", 0.1501, 0.3355, 0.8094], ["Lu", 0.0467, 0.2949, 0.7454], ["O", 0.6553, 0.8489, 0.9612], ["O", 0.3059, 0.0759, 0.7709], ["O", 0.818, 0.3962, 0.7722]]}, "structure_after_r2scan": {"lattice_angstrom": [[9.228, 5.328, 0.0], [-9.228, 5.328, 0.0], [0.0, 0.0, 44.217]], "sites_fractional": [["Si", 0.0001, 0.5015, 0.6189], ["Si", 0.1641, 0.8322, 0.6207], ["Si", 0.0012, 0.9997, 0.6196], ["Si", 0.1654, 0.3398, 0.6188], ["Si", 0.3386, 0.6679, 0.618], ["Si", 0.3342, 0.1679, 0.6203], ["Si", 0.4972, 0.4963, 0.6194], ["Si", 0.6687, 0.8295, 0.6202], ["Si", 0.4999, 0.9964, 0.6205], ["Si", 0.6673, 0.3288, 0.6207], ["Si", 0.8313, 0.6634, 0.6202], ["Si", 0.8326, 0.1615, 0.6203], ["C", 0.1687, 0.6675, 0.6058], ["C", 0.3332, 0.9992, 0.6067], ["C", 0.1671, 0.1694, 0.6064], ["C", 0.3343, 0.4999, 0.6044], ["C", 0.5044, 0.8341, 0.6056], ["C", 0.5016, 0.3319, 0.606], ["C", 0.665, 0.6634, 0.6056], ["C", 0.8337, 0.9972, 0.606], ["C", 0.6664, 0.1627, 0.606], ["C", 0.8324, 0.4981, 0.606], ["C", 0.9986, 0.8317, 0.6058], ["C", 0.9962, 0.3319, 0.6054], ["Si", 0.1668, 0.667, 0.5629], ["Si", 0.3334, 1.0, 0.5635], ["Si", 0.1669, 0.1673, 0.5632], ["Si", 0.3337, 0.4998, 0.5623], ["Si", 0.5013, 0.8338, 0.5628], ["Si", 0.5005, 0.333, 0.5631], ["Si", 0.6662, 0.6661, 0.5629], ["Si", 0.8331, 0.9993, 0.563], ["Si", 0.6665, 0.1658, 0.5632], ["Si", 0.8328, 0.4994, 0.5631], ["Si", 0.9996, 0.8329, 0.5631], ["Si", 0.9987, 0.3327, 0.5628], ["C", 0.1667, 0.5, 0.5487], ["C", 0.3333, 0.8333, 0.5487], ["C", 0.1667, 1.0, 0.5487], ["C", 0.3333, 0.3333, 0.5487], ["C", 0.5, 0.6667, 0.5487], ["C", 0.5, 0.1667, 0.5487], ["C", 0.6667, 0.5, 0.5487], ["C", 0.8333, 0.8333, 0.5487], ["C", 0.6667, 1.0, 0.5487], ["C", 0.8333, 0.3333, 0.5487], ["C", 0.0, 0.6667, 0.5487], ["C", 0.0, 0.1667, 0.5487], ["Si", 0.1667, 0.5, 0.5059], ["Si", 0.3333, 0.8333, 0.5059], ["Si", 0.1667, 1.0, 0.5059], ["Si", 0.3333, 0.3333, 0.5059], ["Si", 0.5, 0.6667, 0.5059], ["Si", 0.5, 0.1667, 0.5059], ["Si", 0.6667, 0.5, 0.5059], ["Si", 0.8333, 0.8333, 0.5059], ["Si", 0.6667, 1.0, 0.5059], ["Si", 0.8333, 0.3333, 0.5059], ["Si", 0.0, 0.6667, 0.5059], ["Si", 0.0, 0.1667, 0.5059], ["C", 0.1667, 0.6667, 0.4916], ["C", 0.3333, 0.0, 0.4916], ["C", 0.1667, 0.1667, 0.4916], ["C", 0.3333, 0.5, 0.4916], ["C", 0.5, 0.8333, 0.4916], ["C", 0.5, 0.3333, 0.4916], ["C", 0.6667, 0.6667, 0.4916], ["C", 0.8333, 0.0, 0.4916], ["C", 0.6667, 0.1667, 0.4916], ["C", 0.8333, 0.5, 0.4916], ["C", 0.0, 0.8333, 0.4916], ["C", 0.0, 0.3333, 0.4916], ["Si", 0.1667, 0.6667, 0.4489], ["Si", 0.3333, 0.0, 0.4489], ["Si", 0.1667, 0.1667, 0.4489], ["Si", 0.3333, 0.5, 0.4489], ["Si", 0.5, 0.8333, 0.4489], ["Si", 0.5, 0.3333, 0.4489], ["Si", 0.6667, 0.6667, 0.4489], ["Si", 0.8333, 0.0, 0.4489], ["Si", 0.6667, 0.1667, 0.4489], ["Si", 0.8333, 0.5, 0.4489], ["Si", 0.0, 0.8333, 0.4489], ["Si", 0.0, 0.3333, 0.4489], ["C", 1.0, 0.5, 0.4348], ["C", 0.1667, 0.8333, 0.4348], ["C", 0.0, 0.0, 0.4348], ["C", 0.1667, 0.3333, 0.4348], ["C", 0.3333, 0.6667, 0.4348], ["C", 0.3333, 0.1667, 0.4348], ["C", 0.5, 0.5, 0.4348], ["C", 0.6667, 0.8333, 0.4348], ["C", 0.5, 1.0, 0.4348], ["C", 0.6667, 0.3333, 0.4348], ["C", 0.8333, 0.6667, 0.4348], ["C", 0.8333, 0.1667, 0.4348], ["Si", 1.0, 0.5, 0.392], ["Si", 0.1667, 0.8333, 0.392], ["Si", 0.0, 0.0, 0.392], ["Si", 0.1667, 0.3333, 0.392], ["Si", 0.3333, 0.6667, 0.392], ["Si", 0.3333, 0.1667, 0.392], ["Si", 0.5, 0.5, 0.392], ["Si", 0.6667, 0.8333, 0.392], ["Si", 0.5, 1.0, 0.392], ["Si", 0.6667, 0.3333, 0.392], ["Si", 0.8333, 0.6667, 0.392], ["Si", 0.8333, 0.1667, 0.392], ["C", 0.1667, 0.6667, 0.3777], ["C", 0.3333, 0.0, 0.3777], ["C", 0.1667, 0.1667, 0.3777], ["C", 0.3333, 0.5, 0.3777], ["C", 0.5, 0.8333, 0.3777], ["C", 0.5, 0.3333, 0.3777], ["C", 0.6667, 0.6667, 0.3777], ["C", 0.8333, 0.0, 0.3777], ["C", 0.6667, 0.1667, 0.3777], ["C", 0.8333, 0.5, 0.3777], ["C", 0.0, 0.8333, 0.3777], ["C", 0.0, 0.3333, 0.3777], ["H", 0.1667, 0.6667, 0.3535], ["H", 0.3333, 0.0, 0.3535], ["H", 0.1667, 0.1667, 0.3535], ["H", 0.3333, 0.5, 0.3535], ["H", 0.5, 0.8333, 0.3535], ["H", 0.5, 0.3333, 0.3535], ["H", 0.6667, 0.6667, 0.3535], ["H", 0.8333, 0.0, 0.3535], ["H", 0.6667, 0.1667, 0.3535], ["H", 0.8333, 0.5, 0.3535], ["H", 0.0, 0.8333, 0.3535], ["H", 0.0, 0.3333, 0.3535], ["Si", 0.0055, 0.5018, 0.0013], ["Si", 0.1619, 0.8293, 0.9999], ["Si", 0.0007, 0.9991, 0.9984], ["Si", 0.1691, 0.3337, 0.0003], ["Si", 0.3319, 0.6685, 0.0035], ["Si", 0.3309, 0.1633, 0.9987], ["Si", 0.4986, 0.504, 0.0013], ["Si", 0.6671, 0.8374, 0.0005], ["Si", 0.4984, 0.001, 0.9993], ["Si", 0.6658, 0.3366, 0.9984], ["Si", 0.8312, 0.6664, 0.9997], ["Si", 0.8313, 0.1683, 0.9989], ["C", 0.1666, 0.6684, 0.0159], ["C", 0.3315, 0.9984, 0.0133], ["C", 0.1667, 0.1647, 0.0137], ["C", 0.3329, 0.5013, 0.0155], ["C", 0.5018, 0.8373, 0.0147], ["C", 0.498, 0.3341, 0.0127], ["C", 0.6659, 0.6698, 0.0142], ["C", 0.8341, 0.0026, 0.0127], ["C", 0.6651, 0.1686, 0.013], ["C", 0.8336, 0.4998, 0.0136], ["C", 0.998, 0.8332, 0.0141], ["C", 0.9991, 0.331, 0.014], ["Si", 0.1662, 0.667, 0.0577], ["Si", 0.3328, 0.9996, 0.0565], ["Si", 0.1667, 0.1656, 0.0565], ["Si", 0.3331, 0.4997, 0.0576], ["Si", 0.5008, 0.8346, 0.0573], ["Si", 0.4994, 0.3331, 0.0564], ["Si", 0.6666, 0.6676, 0.057], ["Si", 0.8337, 0.0005, 0.0564], ["Si", 0.6666, 0.1673, 0.0564], ["Si", 0.8333, 0.4997, 0.0565], ["Si", 0.9998, 0.8335, 0.0566], ["Si", 0.9993, 0.3321, 0.0567], ["C", 0.1667, 0.5, 0.0711], ["C", 0.3333, 0.8333, 0.0711], ["C", 0.1667, 1.0, 0.0711], ["C", 0.3333, 0.3333, 0.0711], ["C", 0.5, 0.6667, 0.0711], ["C", 0.5, 0.1667, 0.0711], ["C", 0.6667, 0.5, 0.0711], ["C", 0.8333, 0.8333, 0.0711], ["C", 0.6667, 1.0, 0.0711], ["C", 0.8333, 0.3333, 0.0711], ["C", 0.0, 0.6667, 0.0711], ["C", 0.0, 0.1667, 0.0711], ["Si", 0.1667, 0.5, 0.1139], ["Si", 0.3333, 0.8333, 0.1139], ["Si", 0.1667, 1.0, 0.1139], ["Si", 0.3333, 0.3333, 0.1139], ["Si", 0.5, 0.6667, 0.1139], ["Si", 0.5, 0.1667, 0.1139], ["Si", 0.6667, 0.5, 0.1139], ["Si", 0.8333, 0.8333, 0.1139], ["Si", 0.6667, 1.0, 0.1139], ["Si", 0.8333, 0.3333, 0.1139], ["Si", 0.0, 0.6667, 0.1139], ["Si", 0.0, 0.1667, 0.1139], ["C", 0.1667, 0.6667, 0.1282], ["C", 0.3333, 0.0, 0.1282], ["C", 0.1667, 0.1667, 0.1282], ["C", 0.3333, 0.5, 0.1282], ["C", 0.5, 0.8333, 0.1282], ["C", 0.5, 0.3333, 0.1282], ["C", 0.6667, 0.6667, 0.1282], ["C", 0.8333, 0.0, 0.1282], ["C", 0.6667, 0.1667, 0.1282], ["C", 0.8333, 0.5, 0.1282], ["C", 0.0, 0.8333, 0.1282], ["C", 0.0, 0.3333, 0.1282], ["Si", 0.1667, 0.6667, 0.1708], ["Si", 0.3333, 0.0, 0.1708], ["Si", 0.1667, 0.1667, 0.1708], ["Si", 0.3333, 0.5, 0.1708], ["Si", 0.5, 0.8333, 0.1708], ["Si", 0.5, 0.3333, 0.1708], ["Si", 0.6667, 0.6667, 0.1708], ["Si", 0.8333, 0.0, 0.1708], ["Si", 0.6667, 0.1667, 0.1708], ["Si", 0.8333, 0.5, 0.1708], ["Si", 0.0, 0.8333, 0.1708], ["Si", 0.0, 0.3333, 0.1708], ["C", 1.0, 0.5, 0.1849], ["C", 0.1667, 0.8333, 0.1849], ["C", 0.0, 0.0, 0.1849], ["C", 0.1667, 0.3333, 0.1849], ["C", 0.3333, 0.6667, 0.1849], ["C", 0.3333, 0.1667, 0.1849], ["C", 0.5, 0.5, 0.1849], ["C", 0.6667, 0.8333, 0.1849], ["C", 0.5, 1.0, 0.1849], ["C", 0.6667, 0.3333, 0.1849], ["C", 0.8333, 0.6667, 0.1849], ["C", 0.8333, 0.1667, 0.1849], ["Si", 1.0, 0.5, 0.2278], ["Si", 0.1667, 0.8333, 0.2278], ["Si", 0.0, 0.0, 0.2278], ["Si", 0.1667, 0.3333, 0.2278], ["Si", 0.3333, 0.6667, 0.2278], ["Si", 0.3333, 0.1667, 0.2278], ["Si", 0.5, 0.5, 0.2278], ["Si", 0.6667, 0.8333, 0.2278], ["Si", 0.5, 1.0, 0.2278], ["Si", 0.6667, 0.3333, 0.2278], ["Si", 0.8333, 0.6667, 0.2278], ["Si", 0.8333, 0.1667, 0.2278], ["C", 0.1667, 0.6667, 0.242], ["C", 0.3333, 0.0, 0.242], ["C", 0.1667, 0.1667, 0.242], ["C", 0.3333, 0.5, 0.242], ["C", 0.5, 0.8333, 0.242], ["C", 0.5, 0.3333, 0.242], ["C", 0.6667, 0.6667, 0.242], ["C", 0.8333, 0.0, 0.242], ["C", 0.6667, 0.1667, 0.242], ["C", 0.8333, 0.5, 0.242], ["C", 0.0, 0.8333, 0.242], ["C", 0.0, 0.3333, 0.242], ["H", 0.1667, 0.6667, 0.2662], ["H", 0.3333, 0.0, 0.2662], ["H", 0.1667, 0.1667, 0.2662], ["H", 0.3333, 0.5, 0.2662], ["H", 0.5, 0.8333, 0.2662], ["H", 0.5, 0.3333, 0.2662], ["H", 0.6667, 0.6667, 0.2662], ["H", 0.8333, 0.0, 0.2662], ["H", 0.6667, 0.1667, 0.2662], ["H", 0.8333, 0.5, 0.2662], ["H", 0.0, 0.8333, 0.2662], ["H", 0.0, 0.3333, 0.2662], ["Ga", 0.1789, 0.558, 0.6766], ["O", 0.8186, 0.6571, 0.657], ["O", 0.2839, 0.7214, 0.7035], ["O", 0.1527, 0.8291, 0.6574], ["O", 0.0574, 0.0007, 0.8995], ["Ga", 0.5672, 0.8795, 0.7534], ["Lu", 0.1903, 0.6671, 0.9313], ["O", 0.1536, 0.8164, 0.963], ["O", 0.0638, 0.3771, 0.8499], ["O", 0.8846, 0.5282, 0.8283], ["O", 0.4636, 0.9286, 0.846], ["O", 0.1369, 0.4533, 0.78], ["Lu", 0.6824, 0.4231, 0.8043], ["O", 0.2269, 0.6634, 0.878], ["O", 0.2557, 0.0535, 0.8472], ["Lu", 0.9648, 0.7974, 0.9315], ["Lu", 0.5112, 0.613, 0.8092], ["O", 0.2456, 0.8888, 0.9108], ["O", 0.5489, 0.2435, 0.8343], ["O", 0.3739, 0.7731, 0.7661], ["O", 0.2857, 0.3033, 0.9028], ["O", 0.4137, 0.2719, 0.7212], ["Lu", 0.0873, 0.1904, 0.9294], ["Lu", 0.3357, 0.966, 0.8125], ["O", 0.7809, 0.1244, 0.8508], ["Lu", 0.8665, 0.6515, 0.7331], ["O", 0.0898, 0.1526, 0.7122], ["O", 0.6707, 0.3129, 0.6575], ["O", 0.3996, 0.6485, 0.9121], ["O", 0.3511, 0.673, 0.6551], ["O", 0.6135, 0.8436, 0.7141], ["Ga", 0.3824, 0.0333, 0.9352], ["Lu", 0.2637, 0.4734, 0.8785], ["Lu", 0.8423, 0.9926, 0.6929], ["O", 0.9334, 0.1503, 0.7877], ["Ga", 0.1632, 0.9313, 0.8781], ["O", 0.2295, 0.0062, 0.7093], ["Lu", 0.4014, 0.274, 0.8623], ["O", 0.7651, 0.773, 0.8998], ["O", 0.8357, 0.1513, 0.6578], ["Ga", 0.6392, 0.6378, 0.8728], ["O", 0.8792, 0.932, 0.8392], ["Ga", 0.7112, 0.2069, 0.7487], ["O", 0.1843, 0.3349, 0.9644], ["O", 0.2045, 0.239, 0.7697], ["Ga", 0.4904, 0.6727, 0.947], ["O", 0.8208, 0.6646, 0.9635], ["O", 0.483, 0.9927, 0.718], ["Ga", 0.6564, 0.6415, 0.6753], ["Ga", 0.4709, 0.851, 0.6882], ["Ga", 0.4349, 0.7972, 0.8772], ["O", 0.502, 0.002, 0.9614], ["Ga", 0.8783, 0.9467, 0.8801], ["O", 0.0042, 0.7632, 0.8669], ["Lu", 0.9228, 0.7621, 0.822], ["O", 0.8494, 0.6506, 0.7791], ["O", 0.6895, 0.3048, 0.7167], ["O", 0.0284, 0.5065, 0.9651], ["O", 0.3369, 0.1782, 0.6574], ["O", 0.8212, 0.1679, 0.9604], ["Ga", 0.4985, 0.4574, 0.7375], ["O", 0.3386, 0.6767, 0.9667], ["Lu", 0.0132, 0.5648, 0.7878], ["Lu", 0.8562, 0.3861, 0.935], ["Lu", 0.2493, 0.5793, 0.7411], ["O", 0.6743, 0.8195, 0.6583], ["Lu", 0.4923, 0.1627, 0.6902], ["O", 0.3539, 0.4822, 0.7206], ["Lu", 0.8533, 0.3228, 0.686], ["O", 0.5007, 0.5192, 0.9635], ["O", 0.3382, 0.1562, 0.9606], ["O", 0.3343, 0.4012, 0.8368], ["Lu", 0.2755, 0.3076, 0.6863], ["O", 0.9213, 0.8422, 0.7086], ["O", 0.6361, 0.8065, 0.785], ["O", 0.825, 0.1533, 0.7225], ["O", 0.1684, 0.3705, 0.6554], ["O", 0.0568, 0.3709, 0.9094], ["O", 0.5613, 0.9547, 0.9044], ["O", 0.4913, 0.4945, 0.657], ["Lu", 0.4843, 0.3548, 0.9315], ["O", 0.0031, 0.0024, 0.657], ["Lu", 0.6026, 0.1345, 0.8695], ["O", 0.0048, 0.5069, 0.6565], ["Ga", 0.0794, 0.9142, 0.6821], ["O", 0.4994, 0.9897, 0.658], ["O", 0.0722, 0.4287, 0.7095], ["Lu", 0.9946, 0.5567, 0.8692], ["O", 0.1335, 0.7796, 0.8085], ["O", 0.4714, 0.174, 0.9047], ["O", 0.8012, 0.3318, 0.8882], ["O", 0.5679, 0.4618, 0.89], ["O", 0.861, 0.0805, 0.9062], ["Ga", 0.9191, 0.2529, 0.8775], ["Lu", 0.2688, 0.8707, 0.7386], ["O", 0.5314, 0.4698, 0.7779], ["Lu", 0.7528, 0.0093, 0.8106], ["O", 0.0698, 0.6588, 0.7429], ["Ga", 0.6947, 0.0056, 0.9352], ["O", 0.4988, 0.682, 0.8572], ["O", 0.9712, 0.6023, 0.9162], ["O", 0.6557, 0.5766, 0.7138], ["O", 0.6825, 0.6094, 0.8329], ["O", 0.6235, 0.0529, 0.7749], ["O", 0.6628, 0.3422, 0.9608], ["Ga", 0.2469, 0.1354, 0.7433], ["O", 0.001, 0.9956, 0.9613], ["Lu", 0.1316, 0.2938, 0.81], ["Lu", 0.0299, 0.2535, 0.7453], ["O", 0.6553, 0.8418, 0.9612], ["O", 0.305, 0.0382, 0.7698], ["O", 0.8056, 0.3661, 0.7742]]}, "definitions": "The barrier for holes is the channel's valence edge less the insulator's, and that for electrons is the insulator's conduction edge less the channel's. By our own rule, the glass's valence edge passes over one filled level for every 20 anions, which in oxides usually puts it 0.2 to 0.7 eV under the highest, and with nitrogen can put it further. Its conduction edge passes over up to as many empty levels that are spread over fewer than ten atoms.", "run_times": ["r²SCAN and HSE06 on the channel's crystal (8 atoms): 8 s on 16 vCPUs (Intel Xeon).", "melt, quench and vibrations of the glass with PET-MAD, 6 runs (105 atoms): 1,722 to 3,261 s each on 4 vCPUs (AMD EPYC).", "r²SCAN relaxation of the glass in the DFT code, 6 runs (105 atoms): 235 to 914 s each on 16 vCPUs (Intel Xeon).", "levels of the glass in the DFT code, once with HSE06 and twice with dielectric-dependent PBE0, 6 runs (105 atoms): 415 to 1,125 s each on 16 vCPUs (AMD EPYC, Intel Xeon).", "melt and quench of the insulator on the channel with PET-MAD, 10 runs (280 atoms): 706 to 1,774 s each on 16 vCPUs (AMD EPYC, Intel Xeon).", "r²SCAN relaxation of the stack in the DFT code, 10 runs (376 atoms): 276 to 804 s each on 16 vCPUs (Intel Xeon)."]}